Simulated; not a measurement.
{"formula": "HoAuSn", "space_group": "F-43m", "property": "vacancy", "of": {"defect": "Au vacancy", "charge": 0}, "method": {"name": "r²SCAN supercell, relaxed in a fixed cell", "program": "our DFT code", "known_error": "In 25 pure metals the vacancy's energy was 0.3 eV from the measured one on average and up to 1.1 eV off, and five vacancies other than O's in compounds with a gap were 0.2 to 1.1 eV too low; no alloy or metallic compound was checked, and of magnetic compounds only two oxides, whose O vacancies were 0.3 and 0.9 eV too high."}, "notes": ["It is in a supercell of 60 atoms that repeats every 12.5 Å.", "The 4f electrons of Ho are held in the core, so a vacancy's electrons or holes can't change their number here. If they do in the real crystal, the vacancy takes less energy.", "In the compound the chemical potential of Au is at most its element's, and wherever it is lower, the vacancy costs less by as much.", "This functional tends to spread holes that may really be localised, with a distortion and a deep level, and no starting structure was made to localise a single one.", "Only the neutral defect was calculated, though in a crystal with a gap a charged one may cost less.", "The values leave out spin–orbit coupling.", "The remaining notes are on the crystal's structure and ground state.", "Ho is calculated as trivalent, with its 4f electrons held in the core, so their moment and levels are left out. Its PAW file is pslibrary's, regenerated with an added f projector that was set by agreement with VASP.", "In an intermetallic compound, boride, carbide or silicide of a transition metal, the gap in r²SCAN can be too wide as well as too narrow.", "With spin–orbit coupling a gap in r²SCAN is usually too narrow, so it needn't be nearer the real one than the gap without.", "The ground state's values with spin–orbit coupling are our DFT code's without it, plus the changes that VASP finds in r²SCAN, since our DFT code can't add it with our PAW files that hold 4f electrons in the core."], "values": {"formation_energy_with_its_atom_put_in_its_element_eV": 1.8, "the_same_with_no_atom_moved_eV": 2.35, "element_as": "fcc Au (space group Fm-3m)", "change_of_net_moment_without_4f_moments_muB": null}, "structure": {"cell": {"a": 6.657}, "sites": [["Ho", "4a", 0, 0, 0], ["Au", "4c", 0.25, 0.25, 0.25], ["Sn", "4b", 0.5, 0.5, 0.5]], "relaxed_in": "r²SCAN", "starting_structure": "a measured one from the Crystallography Open Database"}, "ground_state": {"method": "r²SCAN", "program": "our DFT code", "energy_above_hull_meV_per_atom": 0, "magnetic_order_without_4f_moments": "none"}, "notes_on_the_results": {"notes": ["Relaxing moves the nearest atoms: 4 Ho by 0.24 Å inwards; 4 Sn by 0.01 Å inwards.", "It has no moment in this cell, where both spins share an odd number of electrons equally, though a lone vacancy would have at least one unpaired. The crystal's gap in r²SCAN is 0.13 eV, and the vacancy leaves 1.0 holes in the valence band or near it. Its filled levels lie in the valence band or near it, so any electrons that it frees lie that low, which doesn't rule out a deep donor. Electrons or holes crowd the band of so small a cell, and an estimate of that, 0.08 eV, has been taken off the energy.", "A learned potential (PET-OMat) gave DFT its first guess, and found no other low minimum by pushing the atoms around this vacancy."]}, "run_times": {"this_property": ["The learned potential PET-OMat, relaxations of a supercell with a vacancy (59 atoms, 1 defect position): 23 s on 16 vCPUs (AMD EPYC).", "Our DFT code, r²SCAN relaxation in a fixed cell, 2 runs (2×2×2 k-mesh): 25 s (60 atoms, 3 steps) and 36 s (59 atoms, 4 steps) on 16 vCPUs (Intel Xeon).", "Our DFT code, r²SCAN single point, 4 runs (59 atoms): from 20 s (2×2×2 k-mesh) to 75 s (3×3×3 k-mesh) on 16 vCPUs (Intel Xeon), summing to 3.6 min.", "Our DFT code, r²SCAN single point, 2 runs (3 atoms): 9 s (160 k-points) and 15 s (540 k-points) on 4 vCPUs (Intel Xeon).", "Together these used 82 vCPU-minutes.", "Its runs, timed or not, include those on the perfect crystal, but not any shared ones behind its element's energy."]}}